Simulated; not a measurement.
{"property": "migration barrier, by several methods", "host": "YF3", "host_structure": "orthorhombic", "defect": "interstitial Fe", "charge": 0, "unpaired_electrons": 2, "definition": "The highest point of the lowest path that was found on which the guest can travel without end in at least one direction, counted from the defect's lowest form (a form is a relaxed local minimum), at a fixed charge and spin. As for diffusion in equilibrium, the path needn't pass through that form, though a guest that starts there has to get out of it first. The guest may take a host atom's site while that atom stays beside it (within 3.3 Å for the lowest form, unless the path has a lower one, and about 4.6 Å on the way, or 0.3 Å more in the larger cell). It leaves out the energy to form the defect, and any trapping at others. That path is r²SCAN's, for travel along [0 1 0]. A rough first look in r²SCAN tried the charges +3, +2, +1 and 0. This one was taken as the lowest of those over part of the gap. It needn't be the stable one at a given Fermi level.", "in_every_method": "The structures are r²SCAN's, in fixed supercells on the host's r²SCAN lattice, and the other methods' values are at those. A method shares the doubts of those that it builds on. There is no zero-point, thermal or spin–orbit term, and the two functionals have no added dispersion term. The number of unpaired electrons is held.", "check_against_measurements": "Only the two functionals were set against measurements of anything like this defect. The search can miss a lower form or path, which no later method would mend, and a measured barrier can include trapping or be along a harder direction.", "methods": [{"method": "r²SCAN", "program": "dft", "how": "Plane-wave PAW DFT, on the host's r²SCAN lattice, with the supercell fixed and all atoms free. Forms were relaxed from many starts and joined by climbing-image elastic bands, in r²SCAN at 420 eV, in 64 sites with one mean-value k-point. The search then went on from its low forms and hops in 256 sites with the Γ point. In all it took 94 relaxations and 50 bands in r²SCAN. r²SCAN's barrier is from single points on the deciding structures, at 520 eV with one mean-value k-point. Those runs were made earlier, and aren't among the times below.", "known_error": "It missed 10 loosely measured barriers of interstitials, most in nitrides, by 0.43 eV on average (at worst 1.15 too low).", "doubts": ["Some of these results are doubtful; see the notes after them."], "barrier_eV": 0.39, "notes_on_the_results": {"doubts": ["The lowest form's or the saddle's largest moves, in the smaller cell and then in HSE06, add up to over 0.8 Å, so HSE06's value is less sure. That was in the earlier runs, in which HSE06 also relaxed the structures."]}}, {"method": "HSE06", "program": "dft", "how": "r²SCAN's value, plus the change from r²SCAN to HSE06 in self-consistent single points, in 64 sites at 520 eV with one mean-value k-point.", "known_error": "With its own structures it did about as well as r²SCAN on those.", "barrier_eV": 0.26}, {"method": "RPA+ on r²SCAN's orbitals", "program": "dft", "how": "r²SCAN's value, plus the change from r²SCAN to exact exchange with random-phase correlation and a local short-range correction, evaluated once on r²SCAN's orbitals. That is for the whole cell of 64 sites at 500 eV, without the cores' correlation, at the one k-point (½, ½, 0).", "known_error": "It wasn't checked on this sort of defect, and was no nearer than r²SCAN to other guests' measured barriers. Another k-point moved its change by up to 0.24 eV in a test with a small gap, and by 0.03 or less in four others.", "barrier_eV": 0.27, "each_run_with_its_scf": ["11.1 minutes on 32 vCPUs, with 18 GiB", "11.0 minutes on 32 vCPUs, with 18 GiB"]}, {"method": "RPA+ on HSE06's orbitals", "program": "dft", "how": "HSE06's value, plus the change from HSE06 to exact exchange with random-phase correlation and a local short-range correction, evaluated once on HSE06's orbitals. That is for the whole cell of 64 sites at 500 eV, without the cores' correlation, at the one k-point (½, ½, 0).", "known_error": "It wasn't checked on this sort of defect, and was no nearer than r²SCAN to other guests' measured barriers. Other k-points moved its change by up to 0.05 eV in five hops in Si and Ge.", "barrier_eV": 0.2, "each_run_with_its_scf": ["16.2 minutes on 32 vCPUs, with 24 GiB", "17.6 minutes on 32 vCPUs, with 24 GiB"]}, {"method": "CCSD(T) embedded in RPA+", "program": "dft", "how": "The value in RPA+ on HSE06's orbitals, plus the change when coupled cluster with singles, doubles and perturbative triples replaces it for 64 electrons on and around 1 Fe and 6 F, in the same cell and at the same k-point. It keeps about 8 to 11 virtual natural orbitals for each occupied one, with an MP2 correction for more. The rest of the crystal stays in RPA+.", "known_error": "It wasn't checked on this sort of defect, and was no nearer than r²SCAN to other guests' measured barriers. A larger region or more virtual orbitals moved it by up to 0.03 eV in five simple closed-shell hops.", "doubts": ["Some of these results are doubtful; see the notes after them."], "barrier_eV": 0.19, "each_run_with_its_scf_and_rpa": ["67.9 minutes on 60 vCPUs, with 68 GiB", "118.9 minutes on 60 vCPUs, with 69 GiB"], "notes_on_the_results": {"doubts": ["The program warned of embedding_open_shell_cut, as given below."]}}], "warnings_in_those_runs": {"correlation_precision": "With these settings, the correlated method runs partly below double precision.", "embedding_open_shell_cut": "Energy differences, such as spin gaps, can be wrong by several tenths of an eV."}, "structures": {"about": "r²SCAN's places in the smaller cell, in Å, of the atoms near the change, at the minimum and then at the saddle, where like atoms are paired by nearness. The saddle needn't lie beside the minimum, so the arrows needn't show a single hop, and an atom's periodic image may be nearer to the guest than the place that is shown. A star marks CCSD(T)'s region.", "unit_cell_ang": [[6.374, 0.0, 0.0], [0.0, 6.862, 0.0], [0.0, 0.0, 4.377]], "supercell_ang": [[6.374, 6.862, 0.0], [-6.374, 6.862, 0.0], [-6.374, 0.0, 8.754]], "atoms": ["Fe* 0.00 0.00 0.00 → 0.71 0.96 0.06", "F* -1.01 1.44 0.74 → -0.98 1.28 0.81", "F* 1.94 -0.20 -0.66 → 2.10 -0.19 -0.67", "F* 1.91 2.50 -0.64 → 1.96 2.49 -0.63", "F* 0.85 -1.03 1.69 → 0.74 -0.91 1.57", "F* -0.10 -2.14 -0.47 → -0.13 -2.21 -0.44", "F* -1.39 -0.06 -1.75 → -1.40 -0.07 -1.82", "Y 0.66 1.25 -2.18 → 0.60 1.23 -2.32", "Y 0.53 1.25 2.41 → 0.47 1.24 2.62", "F -2.43 -0.91 0.48 → -2.44 -0.93 0.46", "F 2.78 1.21 1.78 → 2.76 1.20 1.78", "F 0.77 3.36 1.58 → 0.74 3.33 1.60", "F -1.32 -0.12 2.74 → -1.37 -0.14 2.81", "F 0.75 -0.96 -2.80 → 0.77 -0.98 -2.77", "Y -2.78 1.25 -0.45 → -2.71 1.20 -0.45", "Y 2.11 -2.29 0.26 → 2.09 -2.28 0.24", "Y 3.74 1.21 -0.29 → 3.84 1.21 -0.27", "F -1.31 2.48 -1.73 → -1.36 2.49 -1.80", "Y -1.17 -2.24 1.94 → -1.14 -2.21 1.87"]}, "run_times": ["r²SCAN single point, in the DFT code, 2 runs (65 atoms): 20 to 23 s each on 16 vCPUs (AMD EPYC).", "HSE06 single point, in the DFT code, 2 runs (65 atoms): 94 to 137 s each on 16 vCPUs (AMD EPYC).", "RPA+ single point on r²SCAN's orbitals, in the DFT code, 2 runs (65 atoms): 664 to 667 s each on 32 vCPUs (AMD EPYC).", "RPA+ single point on HSE06's orbitals, in the DFT code, 2 runs (65 atoms): 975 to 1,055 s each on 32 vCPUs (AMD EPYC).", "CCSD(T) within RPA+ single point on HSE06's orbitals, in the DFT code, 2 runs (65 atoms): 4,075 to 7,136 s each on 60 vCPUs (AMD EPYC, Intel Xeon)."]}